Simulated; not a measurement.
{"formula": "MnFe2ZnC", "space_group": "P4/mmm", "property": "relaxed structure and formation energy", "method": {"name": "r²SCAN", "program": "dft", "known_error": "On magnetic metals in our tests, it missed measured formation enthalpies by 0.08 eV per atom and volumes by 2% on average. Its competing phases and elements may have used any of our builds. Put on one zero, their energies agreed within 0.13 meV per atom in nine of ten, but about one magnetic run in fifty ended in another state."}, "notes": ["A learned potential took the relaxation's first steps, and DFT finished it. No distortion of lower symmetry was looked for, except any that an order of spins or orbitals brings, so the crystal may be unstable against one.", "The hull is built from a list of measured and predicted phases of these elements, in the same method. Most of those were relaxed by a learned potential and then loosely by DFT, which in a few left the potential's cell as it was.", "In our tests the cohesive energies of 22 transition metals missed by 0.4 eV per atom on average, and a compound carries its elements' errors in proportion.", "The states at the Fermi level are averaged over about 0.1 eV.", "Our list of phases has no other structure of this formula, so none was compared.", "r²SCAN puts the magnetic metals Cr, Fe and Co too low in energy beside many of their compounds, so one that has been made can seem unstable, most of all where that element is among its competing phases. In our tests, the formation energies of CoSb, Co₂P, Zr₂Co, HfCo₂, FeGe, FeSi and Cr₃Si lay about 0.1 to 0.2 eV per atom above measured ones, but those of Pt's alloys with Cr or Fe (CrPt₃, FePt, FePt₃ and Fe₃Pt) lay about as far below.", "r²SCAN can give a metal moments that are too large, or that the real one lacks, and can choose the wrong order."], "caution": "Some of these results are doubtful; see the notes after them.", "values": {"formation_energy_eV_per_atom": 0.04, "energy_above_hull_meV_per_atom": 89, "cohesive_energy_eV_per_atom": 4.29, "band_gap_eV": 0.0, "states_at_fermi_level_per_eV_per_atom": 0.5, "unenhanced_sommerfeld_coefficient_mJ_per_K2_per_mol_of_atoms": 1.17, "density_g_per_cm3": 7.0, "volume_Å3_per_atom": 11.57, "magnetic_order": "antiferromagnetic", "kind_of_order_is_decided_in_this_method": true, "net_moment_μB_per_formula_unit": 0.0, "dimensions_of_bonding": 3, "is_polar": false, "nearest_neighbours_Å": {"Fe–C": 1.9, "Mn–C": 2.0, "Mn–Zn": 2.69}, "neighbours": {"Mn": "2 C at 2.00 Å (180° apart), 4 Zn at 2.69 Å and 8 Fe at 2.76 Å", "Fe": "2 C at 1.90 Å (180° apart), 4 Fe at 2.69 Å, 4 Mn at 2.76 Å and 4 Zn at 2.76 Å", "Zn": "4 Mn at 2.69 Å and 8 Fe at 2.76 Å [cuboctahedron]", "C": "4 Fe at 1.90 Å and 2 Mn at 2.00 Å [CFe₄Mn₂ octahedron]"}, "shortest_distances_of_other_pairs_Å": {"Mn–Mn": 3.81, "Zn–Zn": 3.81}, "lowest_mixture_of_other_formulas": [{"formula": "Fe", "share_of_atoms": 0.4}, {"formula": "Mn3ZnC", "space_group": "Pm-3m", "share_of_atoms": 0.25, "formation_energy_eV_per_atom": -0.117, "structure_is_from": "the Materials Project"}, {"formula": "MnZn3", "space_group": "Pm-3m", "share_of_atoms": 0.2, "formation_energy_eV_per_atom": -0.101, "structure_is_from": "the Materials Project"}, {"formula": "C", "share_of_atoms": 0.15}], "energy_above_that_mixture_meV_per_atom": 89}, "structure": {"cell": {"a": 3.806, "c": 3.993}, "sites": [["Mn", "1a", 0, 0, 0], ["Fe", "2e", 0, 0.5, 0.5], ["Zn", "1c", 0.5, 0.5, 0], ["C", "1b", 0, 0, 0.5]], "relaxed_in": "r²SCAN", "before_relaxation": {"source": "a calculated one from the Alexandria database", "space_group": "P4/mmm", "cell": {"a": 3.781, "c": 3.857}, "sites": [["Mn", "1a", 0, 0, 0], ["Fe", "2e", 0, 0.5, 0.5], ["Zn", "1c", 0.5, 0.5, 0], ["C", "1b", 0, 0, 0.5]]}}, "notes_on_the_results": {"notes": ["The formation energy is relative to antiferromagnetic δ-Mn (lower in r²SCAN than its usual form), ferromagnetic bcc Fe, hcp Zn and graphite.", "In its magnetic order, a distortion strains the crystal by up to 0.8% and shifts atoms by up to 0.06 Å, which is averaged out in the structure that is given."]}, "run_times": {"relaxation_and_ground_state": ["The learned potential PET-OMat, first guess at the structure, which DFT may not use (5 atoms): 11 s on 4 vCPUs (AMD EPYC).", "r²SCAN single point, 17 runs (spin-polarised): from 7 s (5 atoms, 144 k-points) to 27 s (10 atoms, 384 k-points, light settings) on 4 vCPUs (AMD EPYC), summing to 3.8 min.", "r²SCAN single point, 6 runs (spin-polarised): from 8 s (10 atoms, 432 k-points, light settings) to 36 s (20 atoms, 500 k-points) on 16 vCPUs (AMD EPYC), summing to 1.8 min.", "r²SCAN relaxation (5 atoms, 686 k-points, spin-polarised, 6 steps): 19 s on 4 vCPUs (AMD EPYC).", "r²SCAN relaxation, 4 runs (spin-polarised): from 10 s (5 atoms, 1,452 k-points, 4 steps) to 43 s (20 atoms, 192 k-points, 7 steps) on 16 vCPUs (AMD EPYC), summing to 97 s.", "r²SCAN single point (5 atoms, 640 k-points, spin-polarised, light settings): 17 s on 4 vCPUs (AMD EPYC).", "r²SCAN single point with band energies (20 atoms, 500 k-points, bands at 242 k-points, spin-polarised): 65 s on 16 vCPUs (AMD EPYC).", "Together these used 90 vCPU-minutes."]}}